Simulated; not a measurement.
{"formula": "Ca6Sn2NF", "space_group": "Fm-3m", "property": "dielectric response", "method": {"name": "r²SCAN perturbation theory, at 0 K", "program": "dft", "known_error": "In our tests against measurements, in r²SCAN, electronic permittivities of main-group and closed-shell compounds were typically 4% too high (65 crystals), and static ones from 20 to 40 were 16% off (20, mostly measured at room temperature)."}, "notes": ["In our tests on crystals that have gaps under 1.5 eV and no Pb or Bi, the electronic permittivity was up to 40% off.", "The indices and the reflectance, at normal incidence, hold well below the gap and above the vibrations, and the polarisability is by Clausius and Mossotti's relation.", "Tensors have x along a and y in the plane of a and b, and a Born tensor is that of the atom at its site's listed position, with a row for each direction of the field.", "The listed frequencies are harmonic, at Γ and transverse, with each degenerate set given once. Stability away from Γ wasn't calculated.", "The values leave out spin–orbit coupling.", "The remaining notes are on the crystal's structure and ground state.", "With spin–orbit coupling a gap in r²SCAN is usually too narrow, so it needn't be nearer the real one than the gap without."], "caution": "Some of these results are doubtful; see the notes after them.", "structure": {"cell": {"a": 9.78}, "sites": [["Ca", "24e", 0.241, 0, 0], ["Sn", "8c", 0.25, 0.25, 0.25], ["N", "4a", 0, 0, 0], ["F", "4b", 0.5, 0.5, 0.5]], "relaxed_in": "r²SCAN", "starting_structure": "a calculated one from the Materials Project"}, "values": {"static_permittivity": 28.5, "electronic_permittivity": 14.4, "ionic_permittivity": 14.1, "refractive_index": 3.8, "principal_refractive_indices": [3.797, 3.797, 3.797], "birefringence": 0.0, "reflectance_below_the_gap": 0.34, "electronic_polarisability_Å3_per_formula_unit": 45.6, "static_permittivity_tensor": [[28.5, 0, 0], [0, 28.5, 0], [0, 0, 28.5]], "electronic_permittivity_tensor": [[14.4, 0, 0], [0, 14.4, 0], [0, 0, 14.4]], "born_charges_e": [{"site": "Ca", "mean": 2.24, "tensor": [[1.59, 0, 0], [0, 2.57, 0], [0, 0, 2.57]]}, {"site": "Sn", "mean": -3.69}, {"site": "N", "mean": -3.67}, {"site": "F", "mean": -2.43}], "infrared_active_frequencies_cm-1": [113, 197, 245, 433], "permittivity_that_each_adds": [9.8, 2.42, 0.69, 1.18], "other_optical_frequencies_cm-1": [54, 98, 142, 190, 209, 331], "highest_polar_longitudinal_frequency_cm-1": 452}, "ground_state": {"method": "r²SCAN", "program": "dft", "energy_above_hull_meV_per_atom": 0, "magnetic_order": "none"}, "notes_on_the_results": {"notes": ["The k-mesh may be coarse for the vibrations. It wasn't refined further, since a small error in their forces would change the static permittivity by under 4%.", "The least direct gap is only 0.38 eV in r²SCAN, whose gaps are usually too narrow, so the electronic permittivity and the figures that grow with it may be too large. In our tests r²SCAN's ε∞ was 7% above measurement in GaAs, but 29% in Cu₂O, whose band edge has d states.", "Of the 14.1 that the ions add to the mean permittivity, 9.80 comes from the vibration at 113 cm⁻¹ (kinetic energy 53% Sn and 45% Ca), 2.42 from that at 197 cm⁻¹ (93% F) and 1.18 from that at 433 cm⁻¹ (93% N). The polar vibrations' mean frequency, weighted by what each adds and taken over inverse squares, is 129 cm⁻¹.", "The lowest optical vibration's kinetic energy is 100% Ca, and the highest one's 93% N.", "The structure's symmetry forbids piezoelectricity.", "The remaining notes are on the crystal's structure and ground state.", "In r²SCAN, a gap as narrow as this crystal's is often half the real one, or less."]}, "run_times": {"this_property": ["r²SCAN DFPT Γ-point phonons, permittivity and Born charges with their ground state (10 atoms, 6×6×6 k-mesh, 13×13×13 k-mesh for the density and further k-points of its own for the field's response): 12 min on 4 vCPUs (Intel Xeon Platinum 8259CL)."]}}